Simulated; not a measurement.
{"formula": "Ca2AuZn5", "space_group": "Cmcm", "property": "Mössbauer parameters", "of": {"nucleus": "197Au"}, "method": {"name": "r²SCAN", "program": "dft", "known_error": "Those of linear gold(I) were 11 to 38% too small, and those of square-planar gold(III) up to 1.9 mm/s off, most of all where the measured one is near zero."}, "notes": ["Spin–orbit coupling is left out, which can move the gradients at and beside Au. In our tests it moved some heavy elements' by next to nothing, and Bi's in Bi₂Se₃ by over half.", "The line was fitted to shifts from −1.47 to +2.45 mm/s, so one outside that range may be further off."], "values": {"sites": {"Au": {"isomer_shift_mm_per_s": null, "quadrupole_splitting_mm_per_s": 3.28, "Vzz_1e21_V_per_m2": 29.3, "asymmetry": 0.58, "Vzz_axis": "along a"}}}, "structure": {"cell": {"a": 4.322, "b": 16.119, "c": 9.009}, "sites": [["Ca", "4a", 0, 0, 0], ["Ca", "4c", 0, 0.1967, 0.25], ["Au", "4c", 0, 0.556, 0.25], ["Zn", "4c", 0, 0.3956, 0.25], ["Zn", "8f", 0, 0.1846, 0.6118], ["Zn", "8f", 0, 0.344, 0.5188]], "relaxed_in": "r²SCAN", "starting_structure": "a calculated one from the Alexandria database"}, "ground_state": {"method": "r²SCAN", "program": "dft", "energy_above_hull_meV_per_atom": 28, "magnetic_order": "none"}, "notes_on_the_results": {"notes": ["The parameters are for atoms at rest. Velocities are for the γ ray of 77.3 keV. The splitting has the sign of eQVzz, for the ground level's tabulated quadrupole moment Q of +547 mb (Stone, IAEA, INDC(NDS)-0833, 2021).", "At Au the isomer shift comes out as +5.56 mm/s.", "By Löwdin's projections in the DFT code, Au's d orbitals hold 9.74 electrons, and dxy + dx²−y² − (dxz + dyz)/2 − dz² is −0.01, with z along the axis of Vzz. These counts move charge from anions to cations, so they compare only between sites with like neighbours, and to about 0.03 electron. A positive imbalance makes Vzz more positive, but uneven p orbitals, which aren't counted, often outweigh it.", "The isomer shift is against a source in Pt, from the density at the nucleus by a straight line that is fitted to the measured shifts of 12 sites. It misses those by nearly a fifth of their range, so the shift isn't given as a value."]}, "run_times": {"this_property": ["r²SCAN single point with electric field gradients (16 atoms, 600 k-points): 83 s on 4 vCPUs (Intel Xeon).", "r²SCAN single point with electric field gradients on a coarser k-mesh as a check (16 atoms, 270 k-points): 69 s on 4 vCPUs (Intel Xeon).", "r²SCAN single point (16 atoms, 270 k-points): 23 s on 16 vCPUs (AMD EPYC).", "Together these used 16 vCPU-minutes."]}}